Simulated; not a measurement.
{"formula": "BaP2O6", "space_group": "P2_12_12_1", "property": "Seebeck coefficient against doping and temperature", "of": {"carriers": "holes"}, "method": {"name": "Boltzmann equation at a constant relaxation time, on r²SCAN's bands with spin–orbit coupling", "program": "The DFT code and BoltzTraP2 26.3.1", "known_error": "In our only tests with gaps over 1 eV in r²SCAN, on three oxides and TiCoSb, whose gaps reach 2.2 eV, it fell short of all 14 measured coefficients, typically by a third. Our checks add no k-points between the lines that a note describes, so a value can occasionally be off by several times what they show, above all where many bands cross near an edge, as in a supercell."}, "notes": ["Each mass is that of one parabolic band with as many holes and the same conductivity or Seebeck coefficient.", "While one sign of carrier conducts, the coefficient depends on how the relaxation time changes with energy, and not on its length. The second set of values has scattering in proportion to the density of states, which in doped crystals missed measurements by more, nearly always falling short, and sometimes had the wrong sign.", "Doping only moves the Fermi level in the static crystal's bands, which is crude at 10²¹ per cm³. Phonon drag and polarons are left out, and whether the crystal can be so doped or so heated isn't calculated.", "The remaining notes are on the crystal's structure and ground state.", "The gap in r²SCAN is typically 20 to 30% too narrow, by our tests."], "caution": "Some of these results are doubtful; see the notes after them.", "values": {"net_doping_per_cm3": [1e+18, 1e+19, 1e+20, 1e+21], "seebeck_coefficient_microvolt_per_K": {"300 K": [742, 543, 347, 161], "600 K": [795, 597, 398, 198], "900 K": [815, 617, 418, 217]}, "seebeck_coefficient_with_scattering_by_density_of_states_microvolt_per_K": {"300 K": [692, 494, 299, 139], "600 K": [787, 588, 391, 199], "900 K": [817, 618, 420, 222]}, "seebeck_coefficient_by_axis_microvolt_per_K": {"a": {"300 K": [696, 497, 299, 102], "600 K": [749, 550, 352, 152], "900 K": [781, 583, 384, 186]}, "b": {"300 K": [758, 560, 363, 175], "600 K": [804, 606, 407, 206], "900 K": [820, 622, 423, 221]}, "c": {"300 K": [678, 479, 281, 85], "600 K": [732, 534, 335, 134], "900 K": [771, 572, 374, 176]}}, "conductivity_over_relaxation_time_1e18_per_ohm_m_s": {"300 K": [0.0043, 0.043, 0.42, 3.8], "600 K": [0.0033, 0.033, 0.33, 3.1], "900 K": [0.0027, 0.027, 0.27, 2.5]}, "conductivity_over_relaxation_time_by_axis_1e18_per_ohm_m_s": {"a": {"300 K": [0.00094, 0.0094, 0.091, 0.67], "600 K": [0.00048, 0.0048, 0.047, 0.39], "900 K": [0.00032, 0.0032, 0.032, 0.28]}, "b": {"300 K": [0.01, 0.1, 1.0, 9.6], "600 K": [0.0085, 0.085, 0.85, 8.1], "900 K": [0.0072, 0.072, 0.71, 6.8]}, "c": {"300 K": [0.002, 0.02, 0.19, 1.2], "600 K": [0.00089, 0.0088, 0.086, 0.67], "900 K": [0.00056, 0.0056, 0.055, 0.46]}}, "fermi_level_below_the_valence_band_top_eV": {"300 K": [-0.16, -0.1, -0.04, 0.03], "600 K": [-0.38, -0.26, -0.14, -0.01], "900 K": [-0.61, -0.43, -0.25, -0.06]}, "conductivity_mass_in_electron_masses": {"300 K": [6.5, 6.6, 6.6, 7.3], "600 K": [8.6, 8.6, 8.6, 9.2], "900 K": [11, 11, 11, 11]}, "seebeck_mass_in_electron_masses": {"300 K": [6.8, 6.8, 6.8, 6.8], "600 K": [5.2, 5.2, 5.1, 4.7], "900 K": [4.0, 4.0, 4.0, 3.7]}, "highest_power_factor_over_relaxation_time_1e10_W_per_m_K2_s": {"300 K": 10, "600 K": 12, "900 K": 12}, "doping_at_that_power_factor_per_cm3": {"300 K": 9e+20, "600 K": 1e+21, "900 K": 1e+21}, "seebeck_coefficient_at_that_power_factor_microvolt_per_K": {"300 K": 167, "600 K": 198, "900 K": 217}, "gap_of_these_bands_eV": 6.24}, "structure": {"cell": {"a": 4.511, "b": 8.35, "c": 13.434}, "sites": [["Ba", "4a", 0.0107, 0.0554, 0.124], ["P", "4a", 0.0368, 0.3234, 0.6536], ["P", "4a", 0.0412, 0.9711, 0.3952], ["O", "4a", -0.0003, 0.868, 0.7402], ["O", "4a", 0.0249, 0.882, 0.2994], ["O", "4a", 0.0309, 0.66, 0.8829], ["O", "4a", 0.0384, 0.3814, 0.0127], ["O", "4a", 0.1319, 0.6391, 0.1155], ["O", "4a", 0.1342, 0.9558, 0.9154]], "relaxed_in": "r²SCAN", "starting_structure": "a measured one from the Crystallography Open Database"}, "ground_state": {"method": "r²SCAN", "program": "dft", "energy_above_hull_meV_per_atom": 0, "magnetic_order": "none"}, "notes_on_the_results": {"notes": ["The holes are so heavy that they may hop rather than move in bands, which the calculation assumes.", "The bands have a gap of 6.24 eV, against a gap of 6.24 eV without spin–orbit coupling.", "The sums count the calculated bands' states within 1.2 eV of the band edges, with BoltzTraP2's limit on the Fermi function's argument (fd._FD_XMAX) set to 60. For the second set, our script finds the mean squared velocity at each energy in bins of 0.005 meV, on up to eight randomly shifted k-meshes.", "BoltzTraP2 interpolated the bands from 360 k-points that symmetry leaves distinct, and misses further points near the edges by about 1 meV. The crystal's lattice planes lie up to 13.4 Å apart, so each k-point near a band edge was put on a line of 16 across the zone, at right angles to those planes. As a check, the sums were repeated with lines of half as many, and with a Fourier series that is smoother from one line to the next, each time with other random shifts. That changes the given tables of Seebeck coefficients and conductivities by 5% or less, with a coefficient's size taken as at least 86 μV/K and at most 500.", "The values without an axis are for grains of all orientations side by side. It can conduct under 5% as well along a as it does at best, so the coefficient there is of little use.", "The highest power factor is sought among the dopings of 10¹⁷ to 10²¹ per cm³ that give the coefficient the carriers' own sign, and leave the Fermi level within 0.5 eV of the gap. At 600 and 900 K it is still rising at one of those limits."]}, "run_times": {"this_property": ["r²SCAN+SOC single point with band energies, 3 runs (36 atoms, 24 k-points): from 62 s (bands at 22 k-points) to 1.9 min (bands at 58 k-points) on 16 vCPUs (AMD EPYC), summing to 4.2 min.", "r²SCAN+SOC single point with band energies, 2 runs (36 atoms, 24 k-points): 4.0 min (bands at 136 k-points) and 5.9 min (bands at 137 k-points) on 16 vCPUs (Intel Xeon).", "BoltzTraP2, band interpolation and Boltzmann transport, 3 runs (36 atoms, 40 bands): from 48 s (194 irreducible k-points) to 59 s (360 irreducible k-points) on 4 vCPUs (AMD EPYC), summing to 2.7 min.", "Together these used 3.9 vCPU-hours."]}}